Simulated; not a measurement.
{"material": "amorphous SiO₂/largely crystalline HfO₂ with an oxide layer of 75% Pr and 25% Gd", "family": "dipole layers between amorphous silica and largely crystalline hafnia", "design": {"dopant": "Pr", "codopant": "Gd", "share": 25}, "added_cations_1e14_per_cm2": {"Gd": 1.81, "Pr": 5.44}, "method": "Learned potentials made this structure. NEP89 quenched the two films, and PET-MAD relaxed them, and then, with every mass set to 25 u, melted the middle of the stack at 5000 K, held it at 3200 K for 4.5 ps, cooled it to 1400 K in 9 ps and then to 100 K, and relaxed it. r²SCAN in VASP at 420 eV (PAW, Γ point, dipole correction) then relaxed it for up to 12 steps, towards 0.12 eV/Å. Atoms tagged 0 stayed where the potentials put them, and those tagged 2 moved as one body. A threshold shift is the vacuum step of a blank, which is the same stack with a layer of HfO₂, less this stack's. The learned potential is poor for open 4f shells, so it melted Y in place of Gd, and only the DFT relaxation tells the two apart. There Gd is trivalent, with its 4f electrons held in the core, so their levels are left out of the gap. The learned potential is poor for open 4f shells, so it melted La in place of Pr, and only the DFT relaxation tells the two apart. There Pr is trivalent, with its 4f electrons held in the core, so their levels are left out of the gap. Our DFT code has no PAW file of Eu, Gd or Yb with 4f in the core, so VASP calculated these cells. The undoped ones are our DFT code's.", "check_against_measurements": "This method missed its check: for six elements, differences between mean shifts were 0.32 V off, where 0.25 was allowed and predicting no change gives 0.44. That supports a large change's direction, and not its size. The other quantities are unchecked. Measured with Gd alone, in other stacks: about −0.35 V from a cap of unknown dose, though +0.11 V without the gate's silicon overlayer (Caraveo-Frescas et al., Applied Physics Letters, 2012). No measured shift was compared for Pr.", "limits": "There is no silicon channel, gate metal or fixed charge, and the layer was put at the interface by hand. The potentials have no explicit long-range electrostatics. PET-MAD's energies favour large dipoles more than r²SCAN's do, so it probably exaggerates differences between layers. The slab's free faces can set its gap. The melt's height is fixed by an assumed volume for each oxide, which the added thickness mostly repeats.", "note": "This is one small glass. Its step scatters from glass to glass by 0.6 to 1.2 V, depending on the layer, so only the mean of many is a prediction. A state's shares are of its weight inside VASP's PAW spheres, and another division would give other shares.", "caution": "Some of these results are doubtful; see the notes after them.", "zero_of_the_shifts": "The blank only adds HfO₂ to HfO₂, which should shift nothing, yet its vacuum step lies 0.26 ± 0.05 V from that of the stack with no layer, for an unknown cause. So the zero of these shifts is unsure by about that much, and those from the blank were mostly more negative than the measured ones.", "threshold_shift_of_all_cells_V": {"mean": -0.551, "standard_error": 0.065, "cells": 128, "mean_from_the_stack_with_no_layer": -0.287}, "r2SCAN": {"vacuum_step_hafnia_less_silica_eV": -0.736, "slab_gap_eV": 4.151, "highest_filled_state_shares": {"Si": 0.0, "O": 0.94, "Hf": 0.05, "Gd": 0.0, "Pr": 0.0}, "lowest_empty_state_shares": {"Si": 0.03, "O": 0.2, "Hf": 0.15, "Gd": 0.06, "Pr": 0.56}, "threshold_shift_V": -0.88, "largest_force_left_eV_per_angstrom": 0.357, "dopants": {"Gd": {"effective_coordination_number": 5.51, "oxygen_bond_angstrom": 2.334, "share_of_its_oxygens_on_Si": 0.73, "share_of_its_oxygens_on_Hf": 0.27}, "Pr": {"effective_coordination_number": 5.53, "oxygen_bond_angstrom": 2.413, "share_of_its_oxygens_on_Si": 0.37, "share_of_its_oxygens_on_Hf": 0.7}}, "Si_O_Si_bridges": 40, "oxygens_on_one_Si": 16, "O_O_bonds": 0}, "structure_from_the_learned_potentials": {"cell_angstrom": [10.5, 10.5, 29.0], "elements": "Si O Si O O O O O O Si O O O O Si Si O Si O Si O O O O Si O Si Si O O Si O O Si Si Si O O O Si O Si O O O Si Si Si Si O O O O O O O O O O O Si Si O O Si O O Si O O O O Hf O O O O O O O O O O O Hf Hf Hf O Hf O O O O O Hf Hf O O Hf O Hf O O O Hf O O O O Hf Hf O O Hf O O O O Hf Hf O O Hf Hf O O Hf O O Hf O O O Hf Hf O O O Hf O Hf O Hf O O O O Gd O O Pr Pr O Pr O O O Pr O O O Pr Gd Pr", "tags": "11101010110010101110000110000110000010011010110111100110111000100001110011112122211211121222111221212222121122212221211121121112211112211221222211111111111111111111", "positions_angstrom": [[4.795, 8.986, 11.122], [7.894, 10.276, 9.912], [1.075, 2.017, 17.303], [9.895, 1.526, 6.022], [7.224, 2.991, 13.536], [2.95, 8.216, 5.299], [3.116, 4.168, 15.666], [3.954, 6.67, 8.724], [8.47, 1.515, 11.806], [9.061, 0.302, 10.933], [7.539, 0.433, 5.253], [5.524, 9.154, 5.224], [1.554, 7.66, 11.453], [8.316, 4.594, 7.665], [9.635, 9.695, 13.733], [4.426, 3.384, 8.547], [1.839, 2.05, 10.587], [6.979, 5.298, 8.388], [4.638, 2.909, 10.078], [0.412, 2.685, 6.564], [1.203, 8.597, 7.211], [1.874, 0.763, 8.189], [1.94, 2.366, 6.148], [7.448, 5.569, 9.92], [8.295, 5.496, 11.299], [10.326, 4.081, 6.0], [7.068, 9.426, 5.695], [8.041, 10.284, 8.294], [0.317, 2.795, 8.193], [6.361, 6.764, 7.87], [9.988, 3.523, 15.312], [9.375, 7.399, 7.245], [2.1, 6.208, 6.794], [9.219, 7.242, 5.627], [4.06, 9.236, 5.954], [2.875, 1.327, 6.999], [8.687, 3.016, 16.092], [3.12, 4.274, 8.219], [8.546, 5.795, 5.302], [8.601, 2.875, 12.704], [5.871, 9.692, 12.129], [1.636, 7.568, 6.021], [2.525, 6.064, 13.308], [5.764, 4.244, 8.194], [8.778, 3.979, 11.557], [2.769, 7.464, 12.562], [8.265, 1.59, 6.13], [5.115, 7.738, 8.392], [0.56, 6.909, 10.402], [4.231, 7.592, 11.815], [5.545, 8.498, 9.758], [0.289, 7.352, 5.095], [3.415, 0.221, 5.955], [9.753, 6.266, 11.126], [0.616, 7.938, 16.239], [9.588, 9.929, 7.958], [7.329, 5.931, 12.555], [2.658, 8.818, 13.44], [9.598, 9.698, 12.015], [7.849, 1.303, 7.709], [10.303, 8.498, 8.008], [2.657, 5.803, 8.268], [1.452, 5.98, 9.398], [7.112, 9.356, 7.327], [8.732, 4.411, 6.121], [4.313, 8.902, 7.505], [8.168, 8.371, 5.093], [1.006, 1.701, 9.256], [10.381, 0.724, 10.078], [10.467, 8.152, 9.555], [4.19, 2.051, 7.645], [7.878, 3.098, 5.628], [4.197, 2.986, 16.803], [2.659, 6.335, 17.97], [5.93, 3.638, 15.886], [3.539, 8.567, 16.172], [0.745, 4.218, 23.906], [7.879, 2.902, 19.541], [4.247, 4.218, 23.906], [0.746, 9.467, 23.906], [9.498, 1.808, 21.897], [0.754, 5.862, 20.264], [2.539, 9.159, 19.011], [7.746, 9.466, 23.906], [7.564, 9.616, 18.504], [0.167, 9.23, 17.688], [6.058, 7.009, 19.716], [4.248, 9.466, 23.906], [2.582, 0.527, 19.456], [5.997, 9.784, 22.086], [5.995, 1.81, 21.897], [9.498, 9.783, 22.086], [8.336, 0.029, 14.21], [5.257, 3.208, 18.541], [6.124, 1.825, 19.678], [2.496, 8.316, 23.477], [4.243, 7.026, 23.844], [5.942, 6.216, 17.845], [9.498, 3.067, 23.479], [0.262, 8.155, 19.301], [4.247, 5.651, 22.376], [7.749, 4.217, 23.907], [7.749, 7.025, 23.847], [4.248, 1.776, 23.853], [9.438, 6.694, 19.747], [2.496, 4.535, 22.088], [7.9, 8.155, 19.816], [9.252, 6.008, 17.838], [9.498, 4.531, 22.084], [5.997, 3.066, 23.48], [9.498, 8.315, 23.477], [8.759, 8.566, 17.135], [0.747, 7.025, 23.85], [4.248, 0.404, 22.381], [2.491, 7.062, 21.893], [4.203, 6.39, 20.238], [0.748, 1.776, 23.852], [2.579, 2.174, 18.018], [5.287, 7.82, 16.618], [9.311, 6.847, 15.951], [2.499, 1.814, 21.898], [4.39, 0.703, 20.201], [9.43, 1.624, 19.742], [2.497, 3.068, 23.481], [0.762, 0.651, 20.245], [7.692, 0.422, 20.242], [2.319, 7.142, 19.665], [5.998, 4.534, 22.088], [5.998, 7.059, 21.894], [6.142, 4.806, 14.228], [7.628, 5.679, 20.173], [4.33, 1.292, 15.813], [0.838, 2.673, 15.827], [7.748, 0.401, 22.379], [0.746, 5.653, 22.376], [10.448, 5.104, 15.363], [7.7, 5.88, 15.348], [7.747, 1.775, 23.848], [0.748, 0.404, 22.38], [6.568, 0.848, 17.916], [7.749, 5.65, 22.377], [9.5, 7.059, 21.895], [5.997, 8.316, 23.476], [2.498, 9.787, 22.089], [2.951, 1.285, 13.18], [3.652, 10.11, 10.903], [0.583, 10.338, 14.008], [1.728, 0.04, 11.854], [9.345, 0.191, 18.303], [1.256, 0.383, 17.032], [2.468, 3.662, 13.499], [7.451, 4.424, 17.725], [4.675, 3.825, 13.186], [2.367, 6.459, 15.796], [6.386, 9.125, 15.677], [5.713, 8.671, 18.496], [0.02, 2.597, 18.348], [6.927, 1.21, 15.572], [9.27, 8.146, 14.183], [5.228, 6.561, 14.872], [9.902, 3.033, 13.711], [6.864, 8.144, 13.613], [2.695, 10.312, 15.08], [4.96, 1.693, 11.822]]}, "structure_after_r2SCAN": {"cell_angstrom": [10.5, 10.5, 29.0], "elements": "Si O Si O O O O O O Si O O O O Si Si O Si O Si O O O O Si O Si Si O O Si O O Si Si Si O O O Si O Si O O O Si Si Si Si O O O O O O O O O O O Si Si O O Si O O Si O O O O Hf O O O O O O O O O O O Hf Hf Hf O Hf O O O O O Hf Hf O O Hf O Hf O O O Hf O O O O Hf Hf O O Hf O O O O Hf Hf O O Hf Hf O O Hf O O Hf O O O Hf Hf O O O Hf O Hf O Hf O O O O Gd O O Pr Pr O Pr O O O Pr O O O Pr Gd Pr", "tags": "11101010110010101110000110000110000010011010110111100110111000100001110011112122211211121222111221212222121122212221211121121112211112211221222211111111111111111111", "positions_angstrom": [[4.993, 8.924, 11.081], [7.91, 10.219, 9.898], [1.408, 1.863, 17.021], [9.895, 1.526, 6.022], [7.404, 2.908, 13.401], [2.95, 8.216, 5.299], [3.356, 4.147, 15.465], [3.954, 6.67, 8.724], [8.514, 1.412, 11.706], [9.136, 0.199, 10.864], [7.539, 0.433, 5.253], [5.524, 9.154, 5.224], [1.609, 7.713, 11.3], [8.316, 4.594, 7.665], [9.831, 9.528, 13.577], [4.426, 3.384, 8.547], [1.817, 2.088, 10.572], [6.971, 5.306, 8.352], [4.649, 2.885, 10.065], [0.412, 2.685, 6.564], [1.203, 8.597, 7.211], [1.874, 0.763, 8.189], [1.94, 2.366, 6.148], [7.471, 5.63, 9.858], [8.341, 5.463, 11.207], [10.326, 4.081, 6.0], [7.068, 9.426, 5.695], [8.041, 10.284, 8.294], [0.317, 2.795, 8.193], [6.343, 6.741, 7.778], [10.295, 3.312, 15.015], [9.375, 7.399, 7.245], [2.1, 6.208, 6.794], [9.219, 7.242, 5.627], [4.06, 9.236, 5.954], [2.875, 1.327, 6.999], [8.994, 2.854, 15.821], [3.12, 4.274, 8.219], [8.546, 5.795, 5.302], [8.74, 2.799, 12.507], [6.039, 9.486, 12.195], [1.636, 7.568, 6.021], [2.642, 5.905, 12.923], [5.764, 4.244, 8.194], [8.786, 3.91, 11.354], [2.877, 7.367, 12.293], [8.265, 1.59, 6.13], [5.132, 7.723, 8.361], [0.561, 6.898, 10.356], [4.308, 7.503, 11.545], [5.692, 8.492, 9.669], [0.289, 7.352, 5.095], [3.415, 0.221, 5.955], [9.806, 6.211, 11.108], [1.001, 7.699, 15.938], [9.588, 9.929, 7.958], [7.393, 5.863, 12.473], [2.821, 8.588, 13.342], [9.711, 9.59, 11.888], [7.849, 1.303, 7.709], [10.303, 8.498, 8.008], [2.657, 5.803, 8.268], [1.436, 5.953, 9.364], [7.112, 9.356, 7.327], [8.732, 4.411, 6.121], [4.313, 8.902, 7.505], [8.168, 8.371, 5.093], [1.003, 1.714, 9.241], [10.428, 0.672, 10.01], [10.417, 8.128, 9.541], [4.19, 2.051, 7.645], [7.878, 3.098, 5.628], [4.488, 2.96, 16.563], [3.538, 6.548, 17.482], [6.239, 3.574, 15.703], [3.883, 8.62, 15.825], [1.13, 3.916, 23.485], [8.224, 2.609, 19.184], [4.632, 3.917, 23.485], [1.131, 9.166, 23.486], [9.883, 1.507, 21.476], [1.219, 5.61, 19.81], [2.94, 8.938, 18.747], [8.131, 9.165, 23.485], [7.829, 9.283, 17.901], [0.524, 9.003, 17.37], [6.489, 6.768, 19.425], [4.633, 9.165, 23.485], [2.926, 0.316, 19.087], [6.382, 9.483, 21.666], [6.38, 1.51, 21.476], [9.883, 9.482, 21.665], [8.513, -0.218, 14.15], [5.607, 2.985, 18.257], [6.477, 1.537, 19.313], [2.881, 8.015, 23.056], [4.628, 6.725, 23.423], [6.355, 6.011, 17.587], [9.882, 2.766, 23.058], [0.704, 7.875, 18.918], [4.632, 5.35, 21.955], [8.134, 3.916, 23.486], [8.134, 6.724, 23.426], [4.633, 1.476, 23.432], [9.861, 6.453, 19.344], [2.881, 4.234, 21.667], [8.317, 7.871, 19.271], [9.671, 5.685, 17.484], [9.882, 4.23, 21.663], [6.382, 2.765, 23.059], [9.882, 8.014, 23.057], [9.217, 8.248, 16.77], [1.132, 6.724, 23.43], [4.633, 0.103, 21.96], [2.876, 6.761, 21.472], [4.594, 6.029, 19.876], [1.132, 1.475, 23.431], [2.898, 2.102, 17.711], [5.346, 7.596, 16.681], [9.702, 6.577, 15.643], [2.884, 1.513, 21.477], [4.742, 0.458, 19.805], [9.727, 1.287, 19.348], [2.882, 2.767, 23.06], [1.088, 0.353, 19.825], [8.03, 0.126, 19.838], [2.796, 6.903, 19.28], [6.383, 4.233, 21.667], [6.383, 6.758, 21.474], [6.345, 4.751, 14.066], [8.068, 5.415, 19.807], [4.673, 1.301, 15.518], [1.149, 2.417, 15.488], [8.133, 0.1, 21.958], [1.131, 5.352, 21.956], [10.818, 4.861, 14.99], [8.003, 5.754, 15.072], [8.132, 1.474, 23.428], [1.133, 0.102, 21.959], [6.905, 0.622, 17.551], [8.134, 5.349, 21.956], [9.885, 6.758, 21.474], [6.382, 8.015, 23.055], [2.883, 9.486, 21.668], [3.152, 1.248, 12.982], [3.91, 10.12, 10.865], [0.767, 10.216, 13.826], [1.878, 0.003, 11.673], [9.623, -0.093, 17.862], [1.662, 0.214, 16.866], [2.645, 3.559, 13.332], [7.808, 4.216, 17.504], [4.896, 3.722, 13.036], [2.797, 6.505, 15.29], [6.765, 8.824, 15.958], [5.942, 8.446, 18.437], [0.296, 2.384, 18.019], [7.173, 1.226, 15.364], [9.537, 7.955, 13.956], [5.411, 6.458, 14.764], [10.114, 2.866, 13.411], [7.113, 8.026, 13.767], [2.967, 10.28, 14.855], [5.197, 1.668, 11.786]]}, "notes_on_the_results": {"known_limit": "Where our DFT code holds a lanthanide's 4f shell in the core, it uses pslibrary's PAW files with an added f projector. That projector was set by agreement with VASP, so a repeat in VASP isn't wholly independent. "}, "run_times": ["melt and quench of 2 cells with the learned potential PET-MAD, 64 runs (164 atoms): 1,934 to 5,823 s each on 4 vCPUs (AMD EPYC, Intel Xeon).", "r²SCAN relaxation in VASP, 128 runs (164 atoms): 898 to 4,539 s each on 16 vCPUs (AMD EPYC, Intel Xeon).", "HSE06 single point in VASP, 4 runs (164 atoms): 1,324 to 2,390 s each on 16 vCPUs (AMD EPYC, Intel Xeon)."]}